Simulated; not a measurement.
{"formula": "Pt2CrAl", "space_group": "P4/mmm", "property": "optical response and colour of a metal", "method": {"name": "r²SCAN", "program": "dft", "known_error": "In our tests on 21 metals, its reflectance near 633 nm missed the measured one by 4 percentage points in the median, but by 19 to 28 in copper, TiN and AuAl₂, and in an earlier test by 38 in VN."}, "notes": ["The spectrum is that of independent particles, without local fields or spin–orbit coupling. The free electrons' damping isn't calculated, but taken as 0.1 eV. The transitions between bands are smeared by 0.1 eV, and their lifetimes, which would smooth peaks and dips, are left out.", "A reflectance is a flat surface's at normal incidence, and the colour is that of its mirror reflection in daylight. They and ε are means over polarisations. The film is free-standing and has that mean ε, and the sunlight is AM1.5G. The sphere is far smaller than the wavelength, and a value for a range is a mean over photon energy.", "These are the figures of the magnetic order that is given, and can change much with that order. The plasma energy and colour can be far off if the moments are false.", "The lowest plasmon is taken as the first energy at which ε₁ rises through zero with an ε₂ under 2, or under 5 if that zero is sharp. The strongest peak of energy loss can lie far higher. Over 8 eV ε₁ often grazes zero, so the plasmon can be many eV wide, and another zero could have counted. Its energy hasn't been tested against measurement.", "The remaining notes are on the crystal's structure and ground state.", "r²SCAN puts the magnetic metals Cr, Fe and Co too low in energy beside many of their compounds, so one that has been made can seem unstable, most of all where that element is among its competing phases.", "r²SCAN can give a metal moments that are too large, or that the real one lacks, and can choose the wrong order."], "caution": "The crystal's structure or ground state is in some doubt; see the notes after the results.", "values": {"unscreened_plasma_energy_of_free_electrons_eV": 1.75, "polarisation_of_plasmon_and_onset": "none, as they are those of the mean ε", "lowest_plasmon_eV": 16.07, "interband_onset_eV": null, "reflectance_percent": {"450 nm": 53, "550 nm": 61, "633 nm": 59, "650 nm": 59}, "permittivity_at_633_nm": {"ε1": -0.3, "ε2": 30}, "interband_ε2": {"0.5 eV": 54, "0.75 eV": 47, "1 eV": 42, "1.25 eV": 49, "1.5 eV": 35, "2 eV": 29, "3 eV": 15, "5 eV": 7.8}, "plasmonic_quality_−ε1/ε2_at_633_nm": 0.01, "colour_CIELAB": {"L*": 82, "a*": -4, "b*": 5, "C*": 7}, "sunlight_absorbed_by_an_opaque_piece_percent": 40, "daylight_through_a_10_nm_film_percent": 16, "width_of_hyperbolic_range_eV": 0.0, "absorption_of_a_small_sphere_in_water_um2_per_um3": {"400 to 700 nm": 13, "700 to 1350 nm": 3.5}, "mean_interband_ε2_from_800_to_2500_nm": 45}, "structure": {"cell": {"a": 4, "c": 3.656}, "sites": [["Pt", "2e", 0, 0.5, 0.5], ["Cr", "1a", 0, 0, 0], ["Al", "1c", 0.5, 0.5, 0]], "relaxed_in": "r²SCAN", "starting_structure": "a calculated one from the Alexandria database"}, "ground_state": {"method": "r²SCAN", "program": "dft", "energy_above_hull_meV_per_atom": 61, "magnetic_order": "antiferromagnetic"}, "notes_on_the_results": {"notes": ["The free electrons' plasma energy is 1.75 eV (1.7 across c and 1.8 along c). The mean ε₁ first rises through zero at 4.89 eV, but with an ε₂ of 7.8 that is too damped to count as a plasmon. The lowest zero that is sharp, or has little loss, is the plasmon at 16.07 eV.", "The mean ε₂ of the transitions between bands is already over 1 at 0.3 eV, the lowest energy that is looked at, so no onset is given. A clear window, in which it stays under 1 just above the plasmon, is looked for only where the plasmon lies under 5 eV.", "At 633 nm, by axis, ε is 1.5 + 24i across c and −3.9 + 40i along c. Depending on the polarisation, it reflects 56% across c and 66% along c, a contrast of 10 points.", "The absorption of a small sphere of it in water has no strong, clear peak between 0.5 and 5 eV, but rises to 55 μm² per μm³ by 5 eV. The sphere's plasmon needs ε₁ near −3.5 and a small ε₂.", "From 4.57 eV to 4.95 eV, ε₁ is negative for one polarisation and positive for another, and that is the widest of several such stretches. But to count as hyperbolic it has to be larger in size than ε₂ in both, and no such range is 0.05 eV wide. Within that stretch it comes nearest at 4.87 eV, where ε is −0.32 + 7.8i across c and 0.36 + 7.8i along c.", "The remaining notes are on the crystal's structure and ground state.", "Another structure of this formula, one built by analogy with a form of Pt₂MnAl, in space group I4/mmm, lies 36 meV per atom below the crystal.", "Against the structure on which the magnetic orders were first compared, the lowest one's relaxation strains the crystal by up to 1.7%."]}, "run_times": {"this_property": ["r²SCAN single point with independent-particle optics (8 atoms, 2,000 k-points, 122 bands, k·p interpolation between the k-points, spin-polarised): 68 s on 16 vCPUs (Intel Xeon)."]}}